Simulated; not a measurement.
{"formula": "Cs4HI2Br", "space_group": "P2/m", "property": "refractive index and optical absorption", "method": {"name": "r²SCAN+rVV10 by independent particles, moved to HSE06's gap, without excitons, local fields, phonons or spin–orbit coupling", "program": "dft", "known_error": "In our tests on 54 crystals with direct gaps over 1.2 eV, it missed the refractive index measured below the gap by 3% on average, while Abbe numbers were about a quarter too high, and absorption near the edge was often only half the measured."}, "notes": ["If p, d or f levels of I form a band edge, spin–orbit coupling mixes them, which can brighten a weak or forbidden transition, though not one that parity forbids.", "The onsets rest on HSE06's gap, which is too narrow in such halides, and leave out excitons, which lower a real edge and so take back part of that error. In our tests on five, that gap lay from 1.5 eV under the measured edge of absorption to 0.3 above it.", "Coordinates of k are in the reciprocal axes of the conventional cell.", "The remaining notes are on the crystal's structure and ground state.", "The gap in r²SCAN+rVV10 is typically 20 to 30% too narrow, by our tests."], "values": {"refractive_index_at_long_wavelengths": 1.67, "electronic_permittivity": 2.8, "refractive_index_at_589_nm": 1.71, "refractive_index_at_589_nm_by_polarisation": {"along b": 1.71, "at 5° from a": 1.71, "nearly perpendicular to the ab plane": 1.72}, "birefringence_at_long_wavelengths": 0.009, "birefringence_at_589_nm": 0.01, "abbe_number": 26, "onset_of_direct_absorption_at_1_per_μm_eV": 4.4, "onset_above_band_gap_eV": 0.22, "onset_of_direct_absorption_at_10_per_μm_eV": 4.59, "direct_absorption_at_589_nm_per_μm": 0, "efficiency_of_an_ideal_solar_cell_0.5_μm_thick_by_direct_absorption_percent": 0.0}, "structure": {"cell": {"a": 8.895, "b": 5.139, "c": 8.941, "beta": 109.24}, "sites": [["Cs", "2m", 0.2446, 0, 0.7797], ["Cs", "2n", 0.2274, 0.5, 0.2157], ["H", "1a", 0, 0, 0], ["I", "1f", 0, 0.5, 0.5], ["I", "1g", 0.5, 0, 0.5], ["Br", "1e", 0.5, 0.5, 0]], "relaxed_in": "r²SCAN+rVV10", "starting_structure": "a calculated one from the Alexandria database"}, "ground_state": {"method": "r²SCAN+rVV10", "program": "dft", "energy_above_hull_meV_per_atom": 61, "magnetic_order": "none"}, "notes_on_the_results": {"notes": ["Every transition is moved up by 0.73 eV, which makes the least direct gap 4.30 eV, as in HSE06. The band gap in HSE06 is 4.17 eV, and without phonons nothing is absorbed between the two.", "The transition across r²SCAN+rVV10's least direct gap, at the zone-boundary point k = (0.5, 0.5, −0.5), is forbidden or nearly so: its Kane energy 2|p|²/m is under 0.01 eV. The first transition at that point whose mean Kane energy is 1 eV or more lies 1.30 eV higher.", "The polarisations' onsets lie close together: their spread, from where one reaches 1 per μm to where all do, is 0.08 eV.", "Up to 11 eV, the mean ε₂, smoothed by 0.1 eV, has 5 peaks, of which the lowest in energy and the most prominent are 1.1 at 4.7 eV, 2.7 at 6.4 eV, 3.2 at 7.1 eV and 3.8 at 8.8 eV."]}, "run_times": {"this_property": ["HSE06 single point with band energies (8 atoms, 18 k-points, bands at 6 k-points): 21 s on 16 vCPUs (Intel Xeon).", "r²SCAN+rVV10 single point with independent-particle optics (8 atoms, 48 k-points, 102 bands, k·p interpolation between the k-points): 72 s on 4 vCPUs (Intel Xeon).", "r²SCAN+rVV10 single point with independent-particle optics (8 atoms, 48 k-points, 1 k-point for the optics, 28 empty bands): 40 s on 4 vCPUs (Intel Xeon).", "Together these used 13 vCPU-minutes."]}}